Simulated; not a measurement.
{"formula": "C4H5N5O4", "space_group": "Pc", "property": "refractive index and optical absorption", "method": {"name": "r²SCAN+rVV10 by independent particles, moved to HSE06's gap, without excitons, local fields, phonons or spin–orbit coupling", "program": "dft", "known_error": "In our tests on three crystals of molecules or rare-gas atoms the refractive index was 6 to 9% too high, partly because their relaxed cells are denser than the measured ones."}, "notes": ["Local fields, which are strong in a molecule or a molecular ion, would lower the index most along its bonds, and can halve the birefringence, though they hardly changed a carbonate's.", "The onsets rest on HSE06's gap, which is too narrow in such crystals, and leave out excitons, which lower a real edge and so take back much of that error, or reverse it. In our two tests, that gap lay 0.3 and 0.4 eV above the measured edge of absorption.", "Coordinates of k are in the reciprocal axes of the conventional cell."], "caution": "The crystal's structure or ground state is in some doubt; see the notes after the results.", "values": {"refractive_index_at_long_wavelengths": 1.96, "electronic_permittivity": 3.83, "refractive_index_at_589_nm": 2.22, "refractive_index_at_589_nm_by_polarisation": {"at 39° from c": 1.52, "at 48° from a": 2.2, "along b": 2.76}, "birefringence_at_long_wavelengths": 0.757, "birefringence_at_589_nm": 1.238, "abbe_number": null, "onset_of_direct_absorption_at_1_per_μm_eV": 2.47, "onset_above_band_gap_eV": 0.02, "onset_of_direct_absorption_at_10_per_μm_eV": 2.57, "direct_absorption_at_589_nm_per_μm": 0, "efficiency_of_an_ideal_solar_cell_0.5_μm_thick_by_direct_absorption_percent": 12.6}, "structure": {"cell": {"a": 4.116, "b": 11.707, "c": 7.073, "beta": 98.53}, "sites": [["C", "2a", 0, 0.1459, 0], ["C", "2a", 0.1065, 0.261, 0.0238], ["C", "2a", 0.4615, 0.2713, 0.3412], ["C", "2a", 0.8945, 0.315, 0.8706], ["H", "2a", 0.2765, 0.224, 0.4043], ["H", "2a", 0.3554, 0.3966, 0.1278], ["H", "2a", 0.532, 0.3463, 0.4277], ["H", "2a", 0.674, 0.216, 0.3399], ["H", "2a", 0.6192, 0.0724, 0.7934], ["O", "2a", -0.0104, 0.046, 0.5217], ["O", "2a", 0.1058, 0.4926, 0.9101], ["O", "2a", 0.3979, 0.0478, 0.1866], ["O", "2a", 0.6714, 0.4668, 0.6972], ["N", "2a", 0.1333, 0.044, 0.0743], ["N", "2a", 0.3287, 0.3118, 0.1507], ["N", "2a", 0.6815, 0.243, 0.7729], ["N", "2a", 0.7444, 0.1433, 0.8519], ["N", "2a", 0.8885, 0.4317, 0.8221]], "relaxed_in": "r²SCAN+rVV10", "starting_structure": "a measured one from the Crystallography Open Database"}, "ground_state": {"method": "r²SCAN+rVV10", "program": "dft", "energy_above_hull_meV_per_atom": 564, "magnetic_order": "none"}, "notes_on_the_results": {"notes": ["Every transition is moved up by 0.71 eV, which makes the least direct gap 2.47 eV, as in HSE06. That is also its band gap, to within 0.02 eV.", "The transition across r²SCAN+rVV10's least direct gap, at the zone-boundary point k = (0.5, 0, 0), is weak: its Kane energy 2|p|²/m is 0.66 eV, as a mean over polarisations. The first transition at that point whose mean Kane energy is 1 eV or more lies 2.30 eV higher.", "Some polarisation reaches 1 per μm at 2.47 eV, and at 2.79 eV all of them do, a spread of 0.32 eV. The first polarisation lies along b and the last at 33° from a, 90° apart.", "Up to 9 eV, the mean ε₂, smoothed by 0.1 eV, has peaks of 5.6 at 3.0 eV, 4.8 at 5.1 eV, 1.7 at 7.9 eV and 0.89 at 8.6 eV.", "The mean index rises by 0.6360 from 656 to 486 nm, for an Abbe number of 1.9, which doesn't count, since the crystal absorbs at or near those wavelengths.", "Sunlight (AM1.5G) offers 6.8 mA/cm² above the band gap of 2.45 eV, of which a film 500 nm thick on a mirror, with no reflection at its front, absorbs 6.4. With only the radiative loss of a perfect absorber with that gap, a film's efficiency would be 12.6%.", "The remaining notes are on the crystal's structure and ground state.", "Its volume ends 5% smaller than in the measured structure from which it began. The calculation leaves out thermal and zero-point expansion.", "In our tests on crystals of molecules, so narrow a gap in r²SCAN+rVV10 was typically 25 to 40% narrower than HSE06's, which may itself be too narrow."]}, "run_times": {"this_property": ["HSE06 single point with band energies (36 atoms, 30 k-points, bands at 7 k-points): 20 s on 16 vCPUs (AMD EPYC).", "r²SCAN+rVV10 single point with independent-particle optics (36 atoms, 56 k-points, 155 bands, k·p interpolation between the k-points): 29 s on 16 vCPUs (AMD EPYC).", "r²SCAN+rVV10 single point with independent-particle optics (36 atoms, 56 k-points, 1 k-point for the optics, 47 empty bands): 27 s on 16 vCPUs (AMD EPYC).", "Together these used 20 vCPU-minutes."]}}